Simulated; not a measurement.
{"material": "amorphous B₆₃H₃₀N₇ at 1.746 g/cm³", "nominal_atomic_percent": {"B": 63.0, "H": 30.0, "N": 7.0}, "how_its_cells_were_made": "Learned potentials (NEPs) cooled 6 melts of about 127 atoms (starting temperature 2100 to 2500 K) at 4.9 to 22 K/ps, at the stated density. Of several coolings of each, the amorphous one of lowest energy was annealed by the learned potential PET-MAD. The amorphous ones were 6 from NEP89. VASP, in r²SCAN+rVV10 without spin, then relaxed each glass's atoms at 0 K. Springs hindered gas molecules from forming while it was hot. The density is an input. So fast a quench leaves far more dangling bonds than a real film has, and the composition may really crystallise or unmix.", "cell": "Number 2 of 6. One cell's values scatter about the glass's.", "atoms_in_the_cell": {"B": 81, "H": 38, "N": 9}, "structure": {"method": "A learned potential's quench, last relaxed in r²SCAN+rVV10 by our DFT code.", "cubic_cell_side_angstrom": 9.963, "positions_angstrom": {"B": [[2.6, 5.26, 6.27], [0.04, 7.67, 1.98], [5.16, 9.63, 9.85], [3.13, 7.97, 6.17], [1.4, 5.9, 5.19], [0.43, 6.97, 6.16], [3.99, 0.78, 0.83], [4.07, 4.45, 9.35], [7.49, 0.14, 3.59], [1.91, 2.88, 6.46], [5.41, 3.48, 1.17], [7.87, 8.74, 0.37], [6.83, 3.01, 0.04], [1.02, 6.97, 7.79], [3.62, 5.77, 0.61], [0.65, 3.84, 7.2], [0.79, 8.19, 0.44], [8.6, 1.27, 2.87], [3.07, 6.47, 5.19], [1.41, 4.21, 1.94], [2.7, 7.57, 7.83], [6.92, 2.87, 1.8], [0.92, 1.39, 8.57], [8.71, 1.72, 8.17], [2.11, 2.71, 1.32], [4.33, 2.52, 9.94], [4.32, 4.76, 2.12], [3.16, 8.16, 9.33], [1.44, 3.91, 0.26], [2.44, 5.85, 7.88], [0.38, 6.54, 0.7], [2.8, 3.25, 9.43], [7.34, 1.51, 9.21], [2.71, 5.34, 2.16], [2.42, 0.04, 0.8], [8.3, 8.75, 4.41], [9.35, 1.04, 1.3], [0.92, 0.01, 6.8], [6.58, 1.15, 2.36], [5.53, 2.57, 2.78], [0.42, 0.44, 0.08], [4.07, 2.49, 1.7], [5.81, 2.21, 8.71], [1.59, 1.3, 5.72], [0.17, 0.44, 2.58], [8.24, 7.58, 9.04], [9.04, 0.33, 6.99], [3.82, 6.47, 6.81], [2.23, 1.33, 7.32], [4.5, 1.08, 8.98], [4.82, 7.07, 0.31], [7.5, 6.99, 0.6], [1.75, 7.63, 5.14], [1.23, 1.25, 1.42], [1.48, 8.32, 6.74], [8.83, 6.4, 1.63], [8.98, 3.26, 7.38], [8.87, 6.14, 9.83], [6.12, 8.08, 3.39], [4.72, 1.09, 2.53], [9.42, 9.16, 1.23], [9.36, 0.2, 4.13], [9.41, 8.87, 9.44], [2.92, 3.63, 2.6], [6.84, 0.06, 0.25], [0.04, 7.26, 9.1], [5.47, 9.82, 1.58], [9.86, 0.15, 8.44], [5.37, 5.21, 0.79], [1.81, 2.75, 8.18], [7.68, 1.58, 0.93], [0.15, 2.99, 8.63], [9.86, 0.93, 5.58], [8.24, 8.03, 1.92], [2.52, 4.99, 9.34], [1.67, 5.53, 0.79], [0.23, 2.72, 5.75], [8.65, 1.9, 6.36], [1.03, 5.45, 6.88], [6.11, 6.5, 5.58], [6.09, 0.48, 8.63]], "H": [[8.65, 5.55, 2.44], [4.18, 0.64, 3.49], [2.28, 0.96, 4.81], [9.6, 8.88, 4.12], [5.46, 3.13, 3.82], [7.89, 5.88, 4.58], [3.86, 8.87, 5.87], [8.25, 9.42, 6.94], [0.42, 4.18, 2.59], [2.93, 3.28, 3.73], [5.73, 2.85, 7.7], [2.83, 3.7, 6.01], [6.21, 9.84, 7.61], [7.62, 3.67, 2.33], [0.97, 5.29, 4.27], [0.08, 3.35, 4.75], [6.74, 0.29, 4.52], [4.27, 8.34, 2.49], [3.79, 6.25, 4.3], [0.63, 7.61, 2.99], [8.68, 2.33, 3.37], [7.6, 2.01, 5.79], [0.1, 3.58, 9.79], [4.24, 1.01, 6.91], [1.63, 8.33, 4.19], [7.38, 3.97, 9.6], [7.64, 7.6, 8.02], [9.24, 7.12, 5.95], [5.75, 5.8, 7.5], [2.68, 6.25, 2.91], [4.98, 5.29, 2.96], [3.56, 9.71, 7.59], [8.71, 5.1, 9.31], [7.98, 8.38, 5.47], [7.62, 5.07, 6.02], [4.89, 4.55, 8.51], [4.74, 7.74, 4.74], [8.14, 4.1, 7.46]], "N": [[7.54, 8.5, 3.19], [6.1, 6.39, 0.59], [3.62, 0.77, 7.69], [5.29, 6.31, 6.76], [5.7, 7.48, 4.58], [5.26, 8.56, 2.36], [4.58, 8.3, 9.64], [7.24, 5.7, 5.33], [2.19, 8.7, 0.33]]}}, "density": {"method": "It's an input.", "g_per_cm3": 1.75}, "pressure": {"method": "The static pressure at that density, in r²SCAN+rVV10 by our DFT code.", "known_error": "It was within 1.5 GPa of VASP's in 19 films. It depends on the quench, and isn't a prediction of a deposited film's stress.", "gpa": 2.4}, "thermal_conductivity": {"method": "Calculated by the harmonic theory of Allen and Feldman, in r²SCAN+rVV10 without spin, by our plane-wave PAW DFT code. That relaxed the cell's atoms again at its volume, to 0.003 eV/Å, and found its force constants by perturbation theory, at 500 eV and the k-point (¼, ¼, ¼). They were interpolated to 4×4×4 wavevectors, with the long-ranged forces of the Born charges. A mode's diffusivity sums its couplings to the others by the heat flux, and we gave that sum's delta function a Gaussian's standard deviation of 2 meV, which is four spacings of the lower half of the modes. The modes have Bose–Einstein statistics, and the structure is frozen at every temperature. Anharmonicity, the long free paths of sound waves, any electrons' heat and a film's interfaces are left out.", "known_error": "It failed its check, and can read far too low. For 17 films of silicon nitride, silicon and carbon at room temperature, it gave a median 0.7 of the measured value, and 0.4 to 1.0 for eight in ten. It told them apart no better than one constant does. Hydrogenated silicon came out at a third of the measured value, and a bulk diamond-like carbon at under a tenth. Three carbon films read 0.8 to 1.5 at room temperature, and 0.4 to 0.9 at 100 K.", "cautions": ["Some of these results are doubtful; see the notes after them."], "at_300_k_w_per_m_k": 0.793, "along_x_y_and_z_at_300_k_w_per_m_k": [0.941, 0.897, 0.54], "by_temperature_w_per_m_k": {"100 K": 0.295, "150 K": 0.451, "200 K": 0.587, "250 K": 0.701, "300 K": 0.793, "400 K": 0.924, "500 K": 1.01, "600 K": 1.06}, "notes_on_the_results": {"cautions": ["In this cell, halving or doubling the Gaussian changes the value at 100 K by 20%."]}}, "dielectric_response": {"method": "Perturbation theory in r²SCAN+rVV10 by our DFT code, on a shifted 2×2×2 mesh, with the ions' part from the harmonic modes at Γ. One soft mode can dominate that part in a cell.", "known_error": "These weren't checked against measurements, and defect levels in a quenched cell's gap can inflate them. In 16 cells the electronic constant was a median 7% above that of a method in VASP, and the static one 11%.", "electronic_dielectric_constant": 6.2, "static_dielectric_constant": 7.57, "mean_born_charges_e": {"B": 0.25, "H": -0.12, "N": -1.76}}, "run_times": ["r²SCAN+rVV10 relaxation, perturbation theory with a field and Allen–Feldman sums in our DFT code (128 atoms): 649 s on 16 vCPUs (AMD EPYC)."]}